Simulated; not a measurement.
{"formula": "Ag2Au2Al", "space_group": "Cmc2_1", "property": "Bader charges", "method": {"name": "r²SCAN, with Bader's analysis of the density", "program": "our DFT code", "known_error": "In our tests on over 100 crystals, our DFT code's and VASP's mean charges of an element differed by 0.01 e in the median, and by about 0.3 e at most, in perchlorates, where our DFT code's match a calculation with all the electrons."}, "notes": ["Sites are numbered by element in the order of the structure's list, and are given only where an element's atoms differ by 0.05 e or more.", "A Bader charge is not an oxidation state: in a salt it's usually smaller, and in an alloy it also counts how the atoms share the space.", "Our own script averages the atoms' charges, and gives any maximum of the density on a bond between two like atoms of a non-metal or metalloid to those atoms.", "Electrons between the atoms, as in an electride, count as an atom's unless the density has a maximum there.", "The values leave out spin–orbit coupling."], "structure": {"cell": {"a": 4.5, "b": 14.442, "c": 5.339}, "sites": [["Ag", "4a", 0, 0.0325, 0], ["Ag", "4a", 0, 0.2279, 0.0892], ["Au", "4a", 0, 0.1576, 0.5866], ["Au", "4a", 0, 0.3907, 0.7421], ["Al", "4a", 0, 0.42, 0.244]], "relaxed_in": "r²SCAN", "starting_structure": "a calculated one from the Alexandria database"}, "values": {"mean_charges_e": {"Ag": 0.02, "Au": -0.89, "Al": 1.73}, "charges_of_unlike_sites_e": {"Ag1": -0.1, "Ag2": 0.14, "Au1": -0.82, "Au2": -0.96}, "mean_basin_volumes_Å3": {"Ag": 17.0, "Au": 22.4, "Al": 7.9}}, "ground_state": {"method": "r²SCAN", "program": "our DFT code", "energy_above_hull_meV_per_atom": 65, "magnetic_order": "none"}, "run_times": {"this_property": ["Our DFT code, r²SCAN single point with Bader charges (10 atoms, 540 k-points): 1.7 min on 4 vCPUs (Intel Xeon)."]}}